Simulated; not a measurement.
{"formula": "CsKHfO3", "space_group": "Cmcm", "property": "phonon spectrum", "method": {"name": "harmonic phonons by finite displacements in r²SCAN", "program": "Our DFT code for the forces and phonopy 4.13 for the interpolation, with our own scripts for the force constants and sums", "known_error": "In our tests of r²SCAN, 11 of 136 crystals with a measured structure had an imaginary mode, and in 7 crystals whose lowest mode was at 20i to 73i cm⁻¹, VASP's lay within 9 cm⁻¹ of it."}, "notes": ["The force constants are from frozen waves at 6 distinct wavevectors, on a superlattice that is at least 11 Å across.", "The LO–TO splitting is from Born charges and ε∞ found by perturbation theory in our DFT code with r²SCAN.", "The optical frequencies at Γ are without the shift of the longitudinal modes.", "The zone's boundary is listed only where a wave doubles the cell.", "The dispersion's lines are in the reciprocal axes of the conventional cell, and run from Γ up to the wave that doubles the primitive cell. A point with * is interpolated, which is least sure for the lowest branches, and can make a real mode imaginary. At ζ = 0 the longitudinal modes have their shift for that direction.", "A negative frequency is an imaginary one.", "Wavevectors q are in the reciprocal axes of the conventional cell. After ≡ comes the shortest equivalent one.", "The values leave out spin–orbit coupling.", "The remaining notes are on the crystal's structure and ground state.", "The gap in r²SCAN is typically 20 to 30% too narrow, by our tests."], "caution": "Some of these results are doubtful; see the notes after them.", "structure": {"cell": {"a": 6.488, "b": 12.452, "c": 5.928}, "sites": [["Cs", "4c", 0, 0.2387, 0.25], ["K", "4c", 0, 0.9172, 0.25], ["Hf", "4c", 0, 0.5498, 0.25], ["O", "4c", 0, 0.7033, 0.25], ["O", "8e", 0.2971, 0, 0]], "relaxed_in": "r²SCAN", "starting_structure": "a calculated one, made by putting other elements into a structure from the Materials Project or the Crystallography Open Database and relaxing it with the learned potential PET-OMat"}, "values": {"has_imaginary_modes": true, "most_imaginary_frequency_cm-1": -30, "most_imaginary_at": "Γ", "highest_frequency_cm-1": 732, "optical_frequencies_at_gamma_cm-1": [-30, 44, 51, 60, 63, 69, 73, 108, 141, 142, 155, 162, 162, 172, 175, 176, 179, 190, 207, 272, 272, 287, 342, 369, 430, 455, 462, 482, 547, 596, 609, 700, 709], "highest_longitudinal_frequency_at_gamma_cm-1": 732, "frequencies_at_zone_boundary_cm-1": {"q = (0, 0, 1/2)": [-14, -14, 41, 41, 59, 59, 66, 66, 71, 71, 143, 143, 159, 159, 163, 163, 180, 180, 183, 183, 241, 241, 246, 246, 327, 327, 420, 420, 484, 484, 575, 575, 584, 584, 700, 700], "q = (1, 0, 0) ≡ (0, 1, 0)": [31, 34, 40, 45, 45, 48, 53, 56, 62, 80, 121, 145, 150, 153, 154, 162, 170, 172, 173, 175, 188, 219, 265, 268, 292, 354, 369, 430, 455, 462, 482, 547, 614, 638, 711, 729], "q = (1/2, 1/2, 0)": [34, 37, 41, 43, 48, 50, 56, 74, 76, 85, 98, 134, 150, 159, 166, 167, 171, 176, 185, 187, 190, 220, 268, 289, 302, 330, 367, 438, 456, 488, 530, 543, 590, 620, 705, 713], "q = (1/2, 1/2, 1/2)": [39, 39, 44, 44, 62, 62, 72, 72, 82, 82, 117, 117, 152, 152, 168, 168, 188, 188, 198, 198, 234, 234, 266, 266, 327, 327, 432, 432, 508, 508, 533, 533, 578, 578, 704, 704], "q = (1, 0, 1/2) ≡ (0, 1, 1/2)": [44, 44, 47, 47, 54, 54, 69, 69, 80, 80, 134, 134, 161, 161, 163, 163, 179, 179, 182, 182, 231, 231, 243, 243, 333, 333, 420, 420, 484, 484, 546, 546, 590, 590, 712, 712]}, "dispersion_cm-1": {"(ζ, 0, 0)": {"ζ = 0": [-30, 0, 0, 0, 51, 60, 61, 63, 69, 73, 108, 141, 142, 155, 162, 162, 172, 176, 179, 190, 203, 211, 272, 272, 287, 342, 369, 430, 455, 482, 547, 555, 596, 609, 700, 709], "ζ = 1/2*": [15, 34, 47, 50, 53, 56, 63, 67, 72, 79, 98, 143, 144, 150, 167, 170, 173, 178, 186, 186, 187, 230, 268, 289, 296, 332, 367, 438, 457, 488, 533, 543, 599, 612, 703, 712], "ζ = 1": [31, 34, 40, 45, 45, 48, 53, 56, 62, 80, 121, 145, 150, 153, 154, 162, 170, 172, 173, 175, 188, 219, 265, 268, 292, 354, 369, 430, 455, 462, 482, 547, 614, 638, 711, 729]}, "(0, ζ, 0)": {"ζ = 0": [-30, 0, 0, 0, 44, 51, 63, 69, 73, 78, 108, 141, 142, 155, 162, 172, 173, 175, 176, 179, 190, 207, 272, 272, 287, 358, 369, 430, 455, 462, 482, 547, 596, 653, 709, 732], "ζ = 1/2*": [14, 26, 30, 40, 41, 51, 55, 61, 68, 76, 115, 142, 144, 154, 162, 169, 171, 173, 175, 176, 189, 212, 270, 270, 290, 355, 369, 430, 455, 462, 483, 547, 604, 646, 710, 731], "ζ = 1": [31, 34, 40, 45, 45, 48, 53, 56, 62, 80, 121, 145, 150, 153, 154, 162, 170, 172, 173, 175, 188, 219, 265, 268, 292, 354, 369, 430, 455, 462, 482, 547, 614, 638, 711, 729]}, "(0, 0, ζ)": {"ζ = 0": [-30, 0, 0, 0, 44, 51, 60, 63, 69, 76, 120, 141, 142, 155, 162, 162, 175, 176, 177, 179, 190, 207, 272, 272, 291, 342, 430, 455, 462, 482, 547, 565, 596, 609, 700, 709], "ζ = 1/4*": [-21, -11, 30, 44, 50, 53, 62, 63, 69, 91, 110, 150, 151, 155, 158, 166, 175, 176, 185, 193, 201, 217, 265, 265, 307, 336, 424, 434, 477, 484, 556, 570, 590, 601, 700, 705], "ζ = 1/2": [-14, -14, 41, 41, 59, 59, 66, 66, 71, 71, 143, 143, 159, 159, 163, 163, 180, 180, 183, 183, 241, 241, 246, 246, 327, 327, 420, 420, 484, 484, 575, 575, 584, 584, 700, 700]}}, "density_of_states": {"bin_width_cm-1": 40, "percent_of_modes": [5, 20, 5, 8, 19, 4, 5, 3, 3, 1, 5, 2, 5, 4, 4, 2, 0, 5, 0], "percent_imaginary": 0.2}, "mean_frequency_cm-1": null, "zero_point_energy_meV_per_atom": null, "vibrational_entropy_J_per_K_mol_atoms": null, "isochoric_heat_capacity_J_per_K_mol_atoms": null}, "ground_state": {"method": "r²SCAN", "program": "our DFT code", "energy_above_hull_meV_per_atom": 0, "magnetic_order": "none"}, "notes_on_the_results": {"notes": ["There are imaginary modes at 2 of the 6 wavevectors that were calculated. The lowest calculated mode is 30i cm⁻¹ at Γ. It has 48% of its kinetic energy on O, 28% on Cs and 17% on Hf. O moves furthest. So the crystal would distort at 0 K, unless zero-point motion prevents it. Heat can make such a structure stable, which harmonic phonons can't show.", "The sums over the modes don't count as values, since they need every mode to be real. With every imaginary mode, which is 0.2% of all, taken as a real one of the same size, the sums over the zone give a mean frequency of 257 cm⁻¹, a zero-point energy of 47.8 meV per atom, and at 298 K an entropy of 31.0 and a heat capacity of 21.1 J/(K·mol of atoms). The lowest gap in the spectrum runs from 358 to 367 cm⁻¹."]}, "run_times": {"this_property": ["Our DFT code, r²SCAN single point, 51 runs: from 12 s (12 atoms, 48 k-points) to 99 s (24 atoms, 24 k-points) on 4 vCPUs, summing to 48 min.", "Our DFT code, r²SCAN DFPT permittivity and Born charges with their ground state (12 atoms, 48 k-points, further k-points of its own for the field's response): 6 s on 16 vCPUs (AMD EPYC).", "phonopy, phonon spectrum and thermal properties from given force constants (12 atoms): 3 s on 4 vCPUs (AMD EPYC).", "phonopy, phonon density of states from given force constants (12 atoms): 2 s on 4 vCPUs (AMD EPYC).", "phonopy, phonon dispersion from given force constants (12 atoms): 2 s on 4 vCPUs (AMD EPYC).", "Together these used 3.2 vCPU-hours."]}}